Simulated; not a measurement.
{"formula": "Ra2ZnF6", "space_group": "I4/mmm", "property": "spin–orbit splittings at the band edges", "method": {"name": "r²SCAN with spin–orbit coupling", "program": "dft", "known_error": "In our tests on 11 semiconductors with no atom heavier than tellurium, r²SCAN's split-off energies were typically 5% under the measured ones (in Carrier and Wei, arXiv:cond-mat/0403409), while its gaps are usually too narrow, and its spin splittings have had only one test against measurement (Sakano et al., arXiv:1205.3005)."}, "notes": ["The bands, and so the gap, were made self-consistent with spin–orbit coupling, with no atom moved.", "The crystal has an inversion, which with time reversal keeps every level twofold, so no band's spins are split.", "Coordinates of k are in the reciprocal axes of the conventional cell.", "The remaining notes are on the crystal's structure and ground state.", "Nearly all the compounds of Ra from which the hull is built are copies of like elements' compounds, so a missing competing phase is likelier than usual.", "The gap of a halide in r²SCAN is typically 25 to 35% too narrow, by our tests."], "structure": {"cell": {"a": 4.198, "c": 16.321}, "sites": [["Ra", "4e", 0, 0, 0.3521], ["Zn", "2a", 0, 0, 0], ["F", "4c", 0, 0.5, 0], ["F", "4d", 0, 0.5, 0.25], ["F", "4e", 0, 0, 0.1181]], "relaxed_in": "r²SCAN", "starting_structure": "a guess, made by putting other elements into another crystal's structure, with its cell estimated from like compounds, by learned potentials and a fit to DFT's volumes"}, "values": {"r²SCAN_gap_without_the_coupling_eV": 5.5, "r²SCAN_gap_with_the_coupling_eV": 5.5, "valence_top_at": "zone-boundary point k = (0.5, 0.5, 0)", "conduction_bottom_at": "Γ", "valence_spin_splitting_meV": 0, "valence_spin_splitting_coefficient_α_eV_Å": 0, "conduction_spin_splitting_meV": 0, "conduction_spin_splitting_coefficient_α_eV_Å": 0}, "ground_state": {"method": "r²SCAN", "program": "dft", "energy_above_hull_meV_per_atom": 0, "magnetic_order": "none"}, "notes_on_the_results": {"notes": ["Without the coupling, neither edge is a threefold level that lies clear of the other bands, so no split-off energy is given."]}, "run_times": {"this_property": ["r²SCAN+SOC single point with band energies (9 atoms, 64 k-points, with a search for the band edges over many further k-points): 85 s on 16 vCPUs (Intel Xeon)."]}}